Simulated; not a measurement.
{"formula": "C12H11IN2S", "space_group": "Cc", "property": "refractive index and optical absorption", "method": {"name": "r²SCAN+rVV10 by independent particles, moved to HSE06's gap, without excitons, local fields, phonons or spin–orbit coupling", "program": "dft", "known_error": "In our tests on three crystals of molecules or rare-gas atoms the refractive index was 6 to 9% too high, partly because their relaxed cells are denser than the measured ones."}, "notes": ["Local fields, which are strong in a molecule or a molecular ion, would lower the index most along its bonds, and can halve the birefringence. If p, d or f levels of I form a band edge, spin–orbit coupling mixes them, which can brighten a weak or forbidden transition, though not one that parity forbids, and can shrink the spread between polarisations.", "The onsets rest on HSE06's gap, which is too narrow in such crystals, and leave out excitons, which lower a real edge and so take back much of that error, or reverse it. In our two tests, that gap lay 0.3 and 0.4 eV above the measured edge of absorption.", "The remaining notes are on the crystal's structure and ground state.", "In a crystal of molecules, the gap in r²SCAN+rVV10 was typically 35 to 45% narrower than by G₀W₀ in our tests.", "With spin–orbit coupling a gap in r²SCAN+rVV10 is usually too narrow, so it needn't be nearer the real one than the gap without."], "caution": "Some of these results are doubtful; see the notes after them.", "structure": {"cell": {"a": 6.217, "b": 29.583, "c": 7.286, "beta": 115.3}, "sites": [["C", "4a", 0, 0.0055, 0], ["C", "4a", -0.0012, 0.294, 0.1442], ["C", "4a", 0.0508, 0.4759, 0.9407], ["C", "4a", 0.0619, 0.3784, 0.0955], ["C", "4a", 0.0714, 0.2559, 0.0853], ["C", "4a", 0.0938, 0.4783, 0.4346], ["C", "4a", 0.1871, 0.3969, 0.9984], ["C", "4a", 0.2074, 0.3228, 0.9777], ["C", "4a", 0.233, 0.4444, 0.9788], ["C", "4a", 0.3179, 0.4635, 0.4618], ["C", "4a", 0.401, 0.3635, 0.7965], ["C", "4a", 0.4592, 0.4597, 0.0108], ["H", "4a", 0.0399, 0.2211, 0.1102], ["H", "4a", 0.0855, 0.1472, 0.3805], ["H", "4a", 0.1036, 0.0644, 0.5501], ["H", "4a", 0.1749, 0.0175, 0.0243], ["H", "4a", 0.3088, 0.3418, 0.6648], ["H", "4a", 0.3532, 0.4279, 0.4514], ["H", "4a", 0.3956, 0.2019, 0.7309], ["H", "4a", 0.3963, 0.3978, 0.7434], ["H", "4a", 0.3748, 0.0361, 0.4133], ["H", "4a", 0.4525, 0.046, 0.908], ["H", "4a", 0.4766, 0.1065, 0.6817], ["N", "4a", 0.0769, 0.3322, 0.0809], ["N", "4a", 0.2764, 0.3615, 0.9253], ["S", "4a", 0.2399, 0.2662, 0.9505], ["I", "4a", 0.234, 0.1435, 0.9569]], "relaxed_in": "r²SCAN+rVV10", "starting_structure": "a measured one from the Crystallography Open Database"}, "values": {"refractive_index_at_long_wavelengths": 1.87, "electronic_permittivity": 3.49, "refractive_index_at_589_nm": 1.93, "refractive_index_at_589_nm_by_polarisation": {"at 41° from c": 1.67, "at 16° from a": 1.94, "along b": 2.15}, "birefringence_at_long_wavelengths": 0.413, "birefringence_at_589_nm": 0.479, "abbe_number": 19, "onset_of_direct_absorption_at_1_per_μm_eV": 4.07, "onset_above_band_gap_eV": 0.18, "onset_of_direct_absorption_at_10_per_μm_eV": 4.54, "direct_absorption_at_589_nm_per_μm": 0, "efficiency_of_an_ideal_solar_cell_0.5_μm_thick_by_direct_absorption_percent": 0.0}, "ground_state": {"method": "r²SCAN+rVV10", "program": "dft", "energy_above_hull_meV_per_atom": 228, "magnetic_order": "none"}, "notes_on_the_results": {"notes": ["Every transition is moved up by 0.71 eV, which makes the least direct gap 3.88 eV, as in HSE06. That is also its band gap.", "The transition across r²SCAN+rVV10's least direct gap, at Γ, is forbidden or nearly so: its Kane energy 2|p|²/m is under 0.01 eV. The first transition at that point whose mean Kane energy is 1 eV or more lies 0.81 eV higher.", "Some polarisation reaches 1 per μm at 4.00 eV, and at 4.16 eV all of them do, a spread of 0.16 eV. The first polarisation lies along b and the last nearly perpendicular to the bc plane, 90° apart.", "Up to 11 eV, the mean ε₂, smoothed by 0.1 eV, has peaks of 6.2 at 4.9 eV, 3.8 at 6.2 eV, 3.0 at 7.7 eV and 2.5 at 9.5 eV.", "Spin–orbit coupling, which is left out, narrows the least direct gap by 0.21 eV, and may move the onsets by as much.", "The remaining notes are on the crystal's structure and ground state.", "Its volume ends 5% smaller than in the measured structure from which it began. The calculation leaves out thermal and zero-point expansion."]}, "run_times": {"this_property": ["HSE06 single point with band energies (54 atoms, 10 k-points, bands at 6 k-points): 56 s on 16 vCPUs (Intel Xeon).", "r²SCAN+rVV10 single point with independent-particle optics (54 atoms, 30 k-points, 232 bands, k·p interpolation between the k-points): 86 s on 16 vCPUs (Intel Xeon).", "r²SCAN+rVV10 single point with independent-particle optics (54 atoms, 30 k-points, 1 k-point for the optics, 79 empty bands): 66 s on 16 vCPUs (Intel Xeon).", "Together these used 55 vCPU-minutes."]}}